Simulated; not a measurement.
{"formula": "Y2Co2Zn3", "space_group": "C2/m", "property": "magnetic ground state among collinear orders", "method": {"name": "r²SCAN", "program": "dft", "known_error": "On metals of V to Ni other than oxides and halides in our tests, it told rightly whether a magnet has a net moment or is an antiferromagnet in 82 of 96, made strong magnets' net moments 14% too large on average, and gave moments to 13 of 22 that have no magnetic order. Its competing phases and elements may have used any of our builds. Put on one zero, their energies agreed within 0.13 meV per atom in nine of ten, but about one magnetic run in fifty ended in another state."}, "notes": ["The moments are spins alone, and a site's is that within a sphere whose radius is about 0.4 of its atom's shortest bond.", "r²SCAN puts the magnetic metals Cr, Fe and Co too low in energy beside many of their compounds, so one that has been made can seem unstable, most of all where that element is among its competing phases.", "Plain r²SCAN's moments in the antiferromagnetic metals that we tested were about right where the measured ones are large, but 1 to 2 μB too high where those are about 2 μB or less. Plain r²SCAN also gives moments, small or large, to many metals that have no magnetic order."], "caution": "Some of these results are doubtful; see the notes after them.", "structure": {"cell": {"a": 9.697, "b": 4.326, "c": 6.117, "beta": 107.71}, "sites": [["Y", "4i", 0.3814, 0, 0.6531], ["Co", "4i", 0.0861, 0, 0.6724], ["Zn", "2a", 0, 0, 0], ["Zn", "4i", 0.286, 0, 0.1179]], "relaxed_in": "r²SCAN", "starting_structure": "a calculated one from the Alexandria database"}, "values": {"magnetic_order": "antiferromagnetic", "kind_of_order_is_decided_in_this_method": true, "net_moment_μB_per_formula_unit": 0.0, "site_moments_μB": {"Y": [0.15, -0.15], "Co": [1.4, -1.4]}, "list_of_orders": [{"order": "the ground state's order (spins opposed in none of the Co–Co pairs at 2.26 Å, none at 4.29 Å, 3/5 at 4.82 Å, none at 4.85 Å and none at 5.33 Å)", "energy_meV_per_magnetic_atom": -21}, {"order": "spins opposed in none of the Co–Co pairs at 2.26 Å, all at 4.29 Å, 2/5 at 4.82 Å, all at 4.85 Å and half at 5.33 Å", "energy_meV_per_magnetic_atom": -9.3}, {"order": "spins opposed in none of the Co–Co pairs at 2.26 Å, all at 4.29 Å, 3/5 at 4.82 Å, all at 4.85 Å and half at 5.33 Å", "energy_meV_per_magnetic_atom": -3.4}, {"order": "spins opposed in none of the Co–Co pairs at 2.26 Å, none at 4.29 Å, 4/5 at 4.82 Å, none at 4.85 Å and all at 5.33 Å", "energy_meV_per_magnetic_atom": -2.0}, {"order": "parallel spins", "energy_meV_per_magnetic_atom": 0}, {"order": "spins opposed in all of the Co–Co pairs at 2.26 Å, all at 4.29 Å, 3/5 at 4.82 Å, none at 4.85 Å and half at 5.33 Å (1.0 μB on Co)", "energy_meV_per_magnetic_atom": 160}]}, "ground_state": {"method": "r²SCAN", "program": "dft", "energy_above_hull_meV_per_atom": 122}, "notes_on_the_results": {"notes": ["By their coarse meshes of k-points, the list's energies can be several meV off.", "Spins are parallel out to 4.33 Å, and opposed in all of the Co–Co pairs at 4.79 Å and in all at 4.81 Å. The spins form (001) layers 2.0 to 3.8 Å apart, two up and two down.", "This is the lowest state found from 13 collinear starts. The list's distances and energies, per Co, are from rougher runs with fewer k-points, on the structure relaxed from parallel spins. With the two compared states relaxed and with the full k-points, this state lies 25 meV per Co below parallel spins. The list leaves out further states, from +17.4 up."]}}